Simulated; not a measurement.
{"formula": "Y2Ru3Ga4", "space_group": "Fmmm", "property": "magnetocrystalline anisotropy and orbital moments", "method": {"name": "r²SCAN with spin–orbit coupling, in the projected form, by second variation, summed by tetrahedra, without the spins' canting", "program": "dft", "known_error": "On 20 ferromagnetic metals in our tests, given their measured structures and orders, it had the measured easy direction for 16 and the anisotropy constant within a factor of two for 10, but another order can reverse its sign. r²SCAN has no unique form for spins that can tilt. On 60 random magnets with small cells, in the DFT code but with smearing, older PAW data and coarser k-meshes, the spin–orbit part in its multicollinear form, which we trust less, differed from the projected form's by a median of 21%, and had the other sign for 6."}, "notes": ["The anisotropy is for 0 K, and includes the dipolar energy. We haven't tested the orbital moments against measurements.", "The remaining notes are on the crystal's structure and ground state.", "r²SCAN can give a metal moments that are too large, or that the real one lacks, and can choose the wrong order."], "caution": "The crystal's structure or ground state is in some doubt; see the notes after the results.", "values": {"anisotropy_constant_MJ_per_m3": 0.95, "anisotropy_energy_meV_per_magnetic_atom": 0.32, "easy_axis": "c", "hard_axis": "a", "direction_is_clear_of_the_k_point_error": true, "orbital_moments_μB": {"spins along c": {"Y": -0.005, "Ru1": 0.067, "Ru2": 0.059, "Ga": -0.002}, "spins along b": {"Y": -0.008, "Ru1": 0.061, "Ru2": 0.052, "Ga": -0.003}}}, "structure": {"cell": {"a": 5.351, "b": 9.403, "c": 12.848}, "sites": [["Y", "8i", 0, 0, 0.3729], ["Ru", "4a", 0, 0, 0], ["Ru", "8e", 0.25, 0.25, 0], ["Ga", "16m", 0, 0.1728, 0.1633]], "relaxed_in": "r²SCAN", "starting_structure": "a calculated one from the Alexandria database"}, "ground_state": {"method": "r²SCAN", "program": "dft", "energy_above_hull_meV_per_atom": 114, "magnetic_order": "antiferromagnetic", "kind_of_order_is_decided_in_this_method": false}, "notes_on_the_results": {"notes": ["In the calculated order, spins are parallel out to 5.41 Å, and opposed in all of the Ru2–Ru2 pairs at 6.42 Å and in all of the Ru1–Ru1 pairs at 6.96 Å. An element's sites are numbered as they come in the structure. The real crystal's pattern can be another.", "Spin–orbit coupling is added to the collinear state by second variation. In r²SCAN the spin moments within atomic spheres are Y ±0.09, Ru1 ±0.96, Ru2 ±0.85 μB.", "The easiest direction is c. Spins along b cost 0.319 meV per magnetic atom more, and along a, the hardest, 0.478. The barrier between the first two is K = 0.95 MJ/m³, to within about 0.04 from the k-points and how they are summed.", "In meV per magnetic atom, the energy along b less that along c is made of +0.310 from spin–orbit coupling in second variation with smearing, +0.019 from removing the smearing and −0.010 from the dipolar fields between the atoms (without a sample's shape). Half the change in each element's spin–orbit energy is Y +0.004, Ru +0.290, Ga −0.021. That splits what two elements cause together equally between them, and would add up to the first part if second order were exact.", "Orbital moments are means over a site's atoms, projected on orthogonalised (Löwdin) atomic orbitals, in second variation, and positive where parallel to the atom's spin.", "The dipolar part is summed over the spin density of the run without spin–orbit coupling. It leaves out each atom's field on itself, taking an atom to be all the points that lie nearest to it.", "In its projected form, r²SCAN sees the spin density only along the direction that is being tested, so a tilt of the spins away from that direction has no exchange field. Symmetry lets the spins cant when they lie along some of these directions. The projected form leaves out the energy of that canting, which can exceed the whole anisotropy, and reverse its sign.", "The finest k-mesh has 3,969 points. The directions' energies are summed on it by tetrahedra, which have no smearing but converge more slowly with the k-mesh. The density, the spin and orbital moments and the elements' shares have a Gaussian smearing of 0.1 eV. The PAW data and the cutoff, of 495 eV, are the defaults of the DFT code.", "The remaining notes are on the crystal's structure and ground state.", "The magnetic order is undecided, since the lowest states are too close to rank with confidence.", "The ground state leaves out spin–orbit coupling, which is strong on Ru, and can change or remove the moments, and with them the order and any gap."]}, "run_times": {"this_property": ["r²SCAN single point (18 atoms, 147 k-points, spin-polarised): 25 s on 8 vCPUs (Intel Xeon).", "NumPy and SciPy, dipolar sum over the spin density: 7 s on 8 vCPUs (Intel Xeon).", "r²SCAN single point with force-theorem magnetic anisotropy, continued from the converged state, 2 runs (18 atoms, 147 k-points, spin-polarised): 5.8 min (1,176-point k-mesh for the non-self-consistent bands) and 13 min (3,969-point k-mesh for the non-self-consistent bands) on 8 vCPUs (Intel Xeon).", "Together these used 2.6 vCPU-hours."]}}